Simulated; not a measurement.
{"material": "amorphous ZnSnO₃", "defect": "interstitial Na", "method": "These results are calculated by density functional theory, in the hybrid HSE06 unless a key names another functional. The film is modelled by 6 periodic cells, with no surface, which were chosen from 8 for a low energy and a wide gap. First the learned potential PET-MAD-S 1.6 quenched them from the melt at about 60 K/ps, with springs to keep hot anions from pairing. r²SCAN then aged each by keeping whichever of over 100 local disturbances lowered it, and r²SCAN+rVV10 relaxed it to zero stress. Plain r²SCAN then relaxed its atoms once more. Each site is a random hollow of a cell. The film only relaxes about the defect, and isn't melted or annealed with it, so an impurity that was there during growth may be bonded otherwise. The search can move the defect by a bond or more, and to another place at each charge. Our plane-wave PAW DFT code relaxed each charge at fixed volume and spin, first in r²SCAN (500 eV) from distorted starts and from the neighbouring charges' structures, and then in HSE06 (450 eV) from the best of those, at the k-point (¼, ¼, ¼), with Γ too for the band edges. Spin–orbit coupling and zero-point motion are left out. Charged cells have Kumagai and Oba's correction, and vertical levels that of Gake et al., both in our own code, with the film's dielectric constants from perturbation theory in r²SCAN, at Γ in one to three of its cells.", "known_error": "In our tests, mostly on vacancies, H and main-group guests in oxides and nitrides, a site's thermodynamic level in HSE06 moved by 0.05 eV in VASP at the same structures (root mean square), by 0.2 in a cell four times as large, and by 0.2 with 60% more starts, which moved a mean of six sites by 0.1. Most hardly moved, and a few by 1 eV or more. Those starts moved HSE06's vertical levels by 0.4 eV, and formation energies in both HSE06 and r²SCAN by 0.2, apart from two sites in Si₃N₄. Where we compared them, HSE06's gaps of such cells lay from about 1.5 eV under measured ones (SiO₂ and AlN) to about 1 over (Nb₂O₅), so whether a level near an edge is in a real film's gap isn't settled.", "check_against_measurements": "In HSE06, eleven vertical levels in amorphous oxides were 0.9 eV from measured absorption, photoemission and detrapping energies (root mean square), which misses our bar of 0.6, though an absorption also has the attraction that these leave out. The error in a change was 1.2 eV, against 2.1 for predicting none. HSE06's thermodynamic levels in two silicate glasses failed against redox potentials in melts: under 80% of pairs were in order, and changes were worse than predicting none. A melt compensates each charge and these cells don't, and the errors follow the defect's charge, by about 1 eV for each unit.", "definitions": "A level is the Fermi level at which two relaxed charges are equal in energy, whatever barrier lies between them. A vertical level keeps the atoms of its first charge, and has no attraction between electron and hole. Each method's edges are its own highest filled and lowest empty levels of the same cell with nothing added. They can be tail states, and they and the film's own traps can lie on the miscoordinated atoms that a fast quench leaves. U is the level at which a charge gains an electron less that at which it loses one. It is given only at sites where every carrier is on or beside the defect, and the spin on the Na changes in both steps with no bond between anions made or broken, so its mean needn't be the difference of the mean levels. A carrier counts as spread if under about half of it lies in a sphere of 15 atoms' volume. So small a cell can't hold a shallow, hydrogen-like state. A state with no unpaired electron is spin-restricted. Each method has its own state of each charge, which is the lowest that it found, except that one with a spread carrier has to be 0.7 eV lower to count, and one with a carrier trapped elsewhere 0.5 eV. Charges that weren't tried can be lower, as the film itself can trap further carriers. A bond is any contact within 0.45 Å of the covalent radii's sum that no third atom bridges at over 80°. Formation energies have the Fermi level at the method's own valence edge, and exchange atoms with bcc Na. They leave out what the glass itself gained, where undoing the defect shows a gain. If the Na held all the change, its formal valence would be the charge. An atom's spin or share is that in its Voronoi cell.", "charges_tried": ["+1", "0"], "site": "1 of 6", "place_angstrom": [5.47, 6.77, 3.77], "the_host_cells_atoms_by_number_of_bonds_in_r2scan": {"O": {"2": 1, "3": 37, "4": 25}, "Sn": {"4": 1, "5": 3, "6": 17}, "Zn": {"4": 13, "5": 8}}, "structure_before_relaxing_made_from_the_r2scan_host": {"lattice_angstrom": [[10.799, 0.252, 0.291], [0.252, 10.941, -0.074], [0.291, -0.074, 10.643]], "positions_angstrom": {"O1": [6.51, 0.92, 1.59], "O2": [8.51, 8.46, 8.79], "O3": [3.35, 7.03, 10.05], "O4": [1.83, 7.25, 5.17], "O5": [8.7, 5.5, 8.69], "O6": [9.95, 6.02, 1.6], "O7": [6.91, 10.3, 9.82], "O8": [4.83, 1.74, 10.33], "O9": [7.88, 2.51, 9.58], "O10": [3.38, 1.54, 7.78], "O11": [5.25, 3.6, 7.55], "O12": [9.6, 1.03, 5.96], "O13": [0.93, 9.76, 4.57], "O14": [3.6, 4.59, 0.73], "O15": [1.62, 7.01, 1.68], "O16": [9.94, 3.93, 10.55], "O17": [7.92, 3.6, 6.75], "O18": [5.85, 6.64, 6.92], "O19": [7.98, 9.49, 5.99], "O20": [0.37, 5.46, 3.86], "O21": [3.72, 10.07, 10.21], "O22": [7.04, 3.66, 1.33], "O23": [10.04, 3.41, 4.67], "O24": [1.67, 1.72, 10.28], "O25": [6.2, 4.75, 9.78], "O26": [8.6, 6.66, 6.14], "O27": [9.25, 11.02, 8.39], "O28": [8.6, 8.75, 1.28], "O29": [1.96, 3.29, 6.01], "O30": [10.8, 5.48, 7.01], "O31": [9.49, 2.58, 2.19], "O32": [4.8, 1.53, 5.27], "O33": [3.15, 5.47, 6.84], "O34": [3.21, 10.28, 5.42], "O35": [1.3, 3.38, 1.96], "O36": [5.71, 9.14, 1.21], "O37": [1.4, 10.39, 7.95], "O38": [10.59, 8.8, 6.87], "O39": [5.91, 4.59, 4.98], "O40": [3.18, 5.03, 4.1], "O41": [9.2, 10.91, 3.46], "O42": [5.79, 10.15, 3.89], "O43": [6.98, 7.64, 3.64], "O44": [5.98, 7.48, 9.57], "O45": [0.38, 8.91, 0.02], "O46": [1.98, 4.32, 9.0], "O47": [11.11, 6.68, 9.24], "O48": [5.64, 9.64, 7.41], "O49": [2.97, 8.11, 7.64], "O50": [1.06, 10.74, 1.96], "O51": [4.67, 7.82, 4.86], "O52": [1.94, 1.51, 4.16], "O53": [9.42, 0.45, 0.53], "O54": [4.78, 3.0, 2.86], "O55": [8.41, 5.19, 3.49], "O56": [4.76, 6.61, 2.02], "O57": [3.22, 8.94, 2.57], "O58": [7.09, 2.25, 4.18], "O59": [9.94, 8.42, 3.5], "O60": [6.85, 1.24, 7.35], "O61": [3.83, 0.55, 2.27], "O62": [10.58, 2.77, 7.88], "O63": [7.37, 6.58, 0.84], "Sn64": [2.48, 10.59, 3.38], "Sn65": [10.82, 4.52, 8.84], "Sn66": [9.68, 7.17, 7.73], "Sn67": [8.8, 1.93, 7.72], "Sn68": [8.12, 4.8, 10.51], "Sn69": [9.74, 9.96, 5.19], "Sn70": [7.51, 10.16, 7.87], "Sn71": [2.51, 0.41, 9.1], "Sn72": [6.2, 2.79, 5.97], "Sn73": [8.1, 1.92, 0.8], "Sn74": [10.1, 9.98, 1.9], "Sn75": [10.3, 4.42, 2.87], "Sn76": [1.59, 5.22, 5.44], "Sn77": [5.09, 10.94, 0.46], "Sn78": [5.5, 1.13, 3.38], "Sn79": [1.82, 8.97, 6.3], "Sn80": [7.45, 8.41, 10.55], "Sn81": [4.7, 6.2, 0.04], "Sn82": [5.17, 8.38, 2.98], "Sn83": [8.53, 7.08, 2.59], "Sn84": [4.56, 5.96, 5.49], "Zn85": [5.11, 9.93, 5.66], "Zn86": [2.45, 8.61, 0.64], "Zn87": [6.69, 4.13, 3.25], "Zn88": [0.41, 2.14, 5.58], "Zn89": [4.82, 8.05, 8.12], "Zn90": [9.0, 1.83, 4.1], "Zn91": [2.35, 6.45, 8.49], "Zn92": [0.93, 7.38, 3.45], "Zn93": [10.67, 10.22, 9.44], "Zn94": [3.22, 3.55, 7.62], "Zn95": [0.45, 1.55, 1.29], "Zn96": [11.11, 7.16, 0.51], "Zn97": [2.97, 1.35, 5.91], "Zn98": [5.0, 3.22, 0.96], "Zn99": [6.78, 5.19, 7.82], "Zn100": [5.9, 2.32, 8.89], "Zn101": [7.08, 7.7, 5.61], "Zn102": [2.95, 5.79, 2.3], "Zn103": [2.87, 3.06, 3.32], "Zn104": [9.0, 4.88, 5.54], "Zn105": [2.08, 3.57, 0.09], "Na106": [5.47, 6.77, 3.77]}}, "gap_in_hse06_ev": 2.4, "gap_in_r2scan_ev": 1.2, "levels": [{"charges": "+1/0", "above_valence_edge_in_hse06_ev": null, "below_conduction_edge_in_hse06_ev": null, "notes_on_hse06": ["Here there is no value, as a carrier is spread over the cell at charge 0."]}], "states_in_hse06": [{"charge": "+1", "unpaired_electrons": 0, "lowest_of_the_charges_tried_at_fermi_levels": "throughout the gap", "formation_energy_in_r2scan_ev": -1.84, "correction_included_in_hse06_ev": 0.22, "bonds_of_the_added_Na": "O at 2.11, O at 2.13, O at 2.22, O at 2.22, O at 2.61, O at 2.71 Å", "unpaired_electrons_tried_in_either_method": [0], "starts": {"HSE06": 2, "r²SCAN": 7}, "largest_force_ev_per_angstrom": 0.01, "relaxed_positions_of_atoms_that_moved_over_0.15_angstrom": {"O3": [3.21, 6.97, 10.08], "O15": [1.53, 7.21, 1.72], "O20": [0.75, 5.37, 3.69], "O35": [1.27, 3.24, 1.85], "O40": [3.37, 5.26, 4.16], "O51": [4.81, 7.85, 4.92], "O54": [4.69, 2.87, 2.72], "O55": [8.63, 5.28, 3.57], "O56": [4.63, 6.75, 1.93], "Zn87": [7.36, 3.91, 3.33], "Zn95": [0.34, 1.46, 1.16], "Zn98": [5.07, 3.2, 0.79], "Zn100": [5.4, 1.9, 8.53], "Zn102": [2.76, 5.91, 2.35], "Zn103": [2.81, 2.68, 2.96], "Zn104": [9.14, 4.88, 5.66], "Na106": [5.16, 4.94, 2.88]}}, {"charge": "0", "unpaired_electrons": 1, "carriers": "some spread over the cell", "bonds_of_the_added_Na": "O at 2.10, O at 2.19, O at 2.20, O at 2.27, O at 2.63, O at 2.67 Å", "atoms_with_most_spin": [{"atom": "Sn73", "spin": 0.04, "from_the_added_atom_angstrom": 4.7, "bonds": "O at 1.98, O at 2.04, O at 2.04, O at 2.08, O at 2.15 Å"}], "unpaired_electrons_tried_in_either_method": [1], "starts": {"HSE06": 3, "r²SCAN": 14}, "largest_force_ev_per_angstrom": 0.01, "relaxed_positions_of_atoms_that_moved_over_0.15_angstrom": {"O15": [1.5, 7.1, 1.7], "O18": [6.08, 6.58, 6.83], "O20": [0.57, 5.43, 3.8], "O26": [8.81, 6.72, 6.07], "O40": [3.3, 5.14, 4.09], "O54": [4.66, 2.87, 2.81], "O55": [8.57, 5.26, 3.58], "O56": [4.62, 6.76, 1.9], "Sn84": [4.69, 5.95, 5.59], "Zn85": [5.04, 9.66, 5.69], "Zn87": [7.32, 3.86, 3.36], "Zn89": [4.52, 8.55, 8.63], "Zn101": [7.21, 7.64, 5.57], "Zn102": [2.79, 5.88, 2.3], "Zn104": [9.16, 4.88, 5.66], "Na106": [5.2, 4.99, 2.87]}}]}